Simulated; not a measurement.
{"formula": "Y2TiAl3", "space_group": "R-3m", "property": "orbital make-up of the electronic states", "method": {"name": "r²SCAN, with Löwdin's projections of the states", "program": "our DFT code", "known_error": "In our tests on 61 crystals, our DFT code and VASP agreed within 0.05 eV on a centre and 1 point on a share nine times in ten, but another choice of orbitals often changes a share by 10 to 60% of itself, and typically moves a centre by 0.1 eV, or by 0.3 for an early metal's d and 0.7 for a metal's p."}, "notes": ["Our DFT code projects the states on free atoms' orbitals, made orthogonal by Löwdin's method, and our own script averages over energy, so counts and shares are approximate.", "A shell's centre is the mean energy of the middle 80% of its filled states, over all its element's atoms, and its marks are the means around their 10% and 90% points. Its count includes its share of the bonds, so a formally empty shell has one too.", "Energies are from the Fermi level, and states are counted down to −17 eV. A shell may have gaps between its marks, so its centre is a mean and needn't be a level. Weight in a distant band can pull a mark far out, and the centre too.", "Densities of states are of both spins, and are converged to about 5%, except beside narrow peaks and in dips. Those at the Fermi level are averaged over about 0.1 eV, so beside a steep edge they take in its tail.", "The rest of the states lies in shells that aren't named, such as most elements' outer s, or in no orbital, as between the atoms. Most metals' empty p shells aren't projected on, so their neighbours' counts and shares take in part of that weight.", "The d shell of Y is wide enough to take in part of the neighbours' states, so its weight in the filled states and at the Fermi level can be too high."], "caution": "The crystal's structure or ground state is in some doubt; see the notes after the results.", "values": {"filled_shells": {"Y 4d": {"electrons_per_atom": 2.1, "centre_eV": -1.71, "lower_mark_eV": -4.8, "upper_mark_eV": -0.4}, "Ti 3d": {"electrons_per_atom": 2.8, "centre_eV": -1.05, "lower_mark_eV": -3.2, "upper_mark_eV": -0.2}, "Al 3p": {"electrons_per_atom": 2.4, "centre_eV": -2.49, "lower_mark_eV": -5.9, "upper_mark_eV": -0.7}}, "states_at_the_fermi_level_per_eV_per_atom": 0.3, "mean_states_per_eV_per_atom_in_ranges_from_the_fermi_level": {"−1.5 to 0 eV": 0.82, "−0.3 to 0 eV": 0.53, "0 to 0.3 eV": 0.45, "0 to 1.5 eV": 0.8}, "shares_at_the_fermi_level_percent": {"Ti 3d": 39, "Y 4d": 34, "Al 3p": 17, "the rest": 9}, "states_at_the_fermi_level_per_eV_per_atom_of_its_element": {"Y 4d": 0.31, "Ti 3d": 0.72, "Al 3p": 0.1}}, "structure": {"cell": {"a": 5.674, "c": 13.544}, "sites": [["Y", "6c", 0, 0, 0.372], ["Ti", "3a", 0, 0, 0], ["Al", "9d", 0.5, 0, 0.5]], "relaxed_in": "r²SCAN", "starting_structure": "a calculated one from the Alexandria database"}, "ground_state": {"method": "r²SCAN", "program": "our DFT code", "energy_above_hull_meV_per_atom": 0, "magnetic_order": "antiferromagnetic"}, "notes_on_the_results": {"notes": ["Within 1.5 eV of the Fermi level the density of states, per eV and atom and averaged over about 0.1 eV, is highest (1.45) at +0.45 eV. It stays above half of that from +0.23 to +0.58 eV. Within 1.5 eV of the Fermi level it is lowest (0.27) at +0.05 eV.", "The remaining notes are on the crystal's structure and ground state.", "Only some starts reach its moments, and DFT often gives such a metal moments that the real one lacks, so this one's may not be real."]}, "run_times": {"this_property": ["Our DFT code, r²SCAN single point with density of states (12 atoms, 8×8×8 k-mesh, 14×14×14 k-mesh for the density of states, spin-polarised): 2.1 min on 16 vCPUs (AMD EPYC)."]}}